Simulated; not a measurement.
{"formula": "SrAc2H8", "space_group": "Immm", "property": "electric field gradients and quadrupole couplings", "method": {"name": "r²SCAN", "program": "dft", "known_error": "In our tests on 74 crystals, 83 quadrupole couplings of various elements lay typically 10% from the measured ones, and within 25% four times in five, though small ones can be far off."}, "notes": ["The gradients are for atoms at rest. Vzz is the tensor's principal value of largest size. A coupling is the size of eQVzz/h, for the isotope's tabulated quadrupole moment Q (Stone, IAEA, INDC(NDS)-0833, 2021). A site's number counts its element's sites in the structure's order.", "We haven't compared a gradient at Ac with measurement, so the known error doesn't cover it.", "Our tests had no ²H.", "The values leave out spin–orbit coupling.", "The remaining notes are on the crystal's structure and ground state.", "The gap in r²SCAN is typically 20 to 30% too narrow, by our tests."], "caution": "Some of these results are doubtful; see the notes after them.", "values": {"sites": {"Sr": {"Vzz_1e21_V_per_m2": 2.52, "asymmetry": 0.09, "isotope": "87Sr", "quadrupole_coupling_size_MHz": 18.6, "highest_NQR_line_MHz": 3.09}, "Ac": {"Vzz_1e21_V_per_m2": -10.2, "asymmetry": 0.49}, "H1": {"Vzz_1e21_V_per_m2": 0.153, "asymmetry": 0.23, "Vzz_axis": "along c", "isotope": "2H", "quadrupole_coupling_size_MHz": 0.011, "highest_NQR_line_MHz": 0.009}, "H2": {"Vzz_1e21_V_per_m2": 0.078, "asymmetry": 0.84, "Vzz_axis": "along b", "isotope": "2H", "quadrupole_coupling_size_MHz": 0.0054, "highest_NQR_line_MHz": 0.0051}, "H3": {"Vzz_1e21_V_per_m2": -0.064, "asymmetry": 0.58, "Vzz_axis": "towards a neighbouring Ac", "isotope": "2H", "quadrupole_coupling_size_MHz": 0.0044, "highest_NQR_line_MHz": 0.004}}}, "structure": {"cell": {"a": 4.189, "b": 5.681, "c": 12.507}, "sites": [["Sr", "2a", 0, 0, 0], ["Ac", "4i", 0, 0, 0.3229], ["H", "4h", 0, 0.2257, 0.5], ["H", "4j", 0.5, 0, 0.1858], ["H", "8l", 0, 0.2664, 0.1528]], "relaxed_in": "r²SCAN", "starting_structure": "a calculated one from the Alexandria database"}, "ground_state": {"method": "r²SCAN", "program": "dft", "energy_above_hull_meV_per_atom": 0, "magnetic_order": "none"}, "notes_on_the_results": {"notes": ["Where the asymmetry is near 1, Vzz's sign and axis say little."]}, "run_times": {"this_property": ["r²SCAN single point with electric field gradients (11 atoms, 243 k-points): 9 s on 4 vCPUs (Intel Xeon)."]}}